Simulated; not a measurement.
{"formula": "Zn2MoO4(SeO3)", "space_group": "P2_1", "property": "relaxed structure and ground state", "method": {"name": "optB86b-vdW", "program": "VASP 6.6.1", "in_general": "The crystal is relaxed with density functional theory in VASP, a plane-wave PAW code, using optB86b-vdW, a nonlocal van der Waals functional, with spin. DFT starts from a learned potential's guess (PET-MAD or PET-OMat) where that lies near the starting structure, and from the starting structure too where the guess goes far. A few collinear magnetic orders are tried wherever a moment survives, and the relaxation keeps the starting symmetry unless such an order lowers it. All this is at 0 K, for perfectly ordered crystals, without zero-point energy, spin–orbit coupling or a Hubbard U. VASP gives the energies, forces and stresses, and our own optimiser moves the atoms and the cell, with the stress corrected for the finite cutoff."}, "structure": {"cell": {"a": 5.162, "b": 8.315, "c": 7.238, "beta": 98.85}, "sites": [["Zn", "2a", 0.0305, 0, 0.2713], ["Zn", "2a", 0.4409, 0.1797, 0.9856], ["Mo", "2a", 0.4287, 0.6662, 0.4852], ["Se", "2a", 0.0369, 0.8814, 0.8798], ["O", "2a", 0.169, 0.3466, 0.9528], ["O", "2a", 0.2047, 0.6994, 0.875], ["O", "2a", 0.2269, 0.5107, 0.5519], ["O", "2a", 0.2475, 0.8464, 0.4523], ["O", "2a", 0.2615, 0.9784, 0.0485], ["O", "2a", 0.2905, 0.1909, 0.3365], ["O", "2a", 0.4768, 0.1102, 0.7318]], "relaxed_in": "optB86b-vdW", "starting_structure": "a measured one from the Crystallography Open Database", "before_relaxation": {"space_group": "P2_1", "cell": {"a": 5.181, "b": 8.324, "c": 7.154, "beta": 98.41}, "sites": [["Zn", "2a", 0.0326, 0, 0.2727], ["Zn", "2a", 0.4387, 0.1808, 0.9939], ["Mo", "2a", 0.4259, 0.6681, 0.4849], ["Se", "2a", 0.0429, 0.8792, 0.8822], ["O", "2a", 0.1622, 0.3446, 0.9532], ["O", "2a", 0.2018, 0.6987, 0.8757], ["O", "2a", 0.2207, 0.5145, 0.5447], ["O", "2a", 0.2507, 0.8475, 0.4551], ["O", "2a", 0.2667, 0.9731, 0.0444], ["O", "2a", 0.304, 0.1872, 0.3297], ["O", "2a", 0.4735, 0.1173, 0.7305]]}}, "values": {"volume_Å3_per_atom": 13.95, "density_g_per_cm3": 4.52, "formation_energy_eV_per_atom": -1.582, "band_gap_eV": 3.63, "least_direct_gap_eV": 3.63, "magnetic_order": "none"}, "measured": ["Measured at 293 K: a = 5.181 Å, b = 8.324 Å, c = 7.154 Å and β = 98.41° (Nguyen et al., Inorganic Chemistry, 2011; COD 4325286). The relaxed volume is 0.6% larger. In the measured cell, the relaxed fractional coordinates put every atom within 0.10 Å of its measured place."], "notes_on_the_results": {"notes": ["Relaxed Zn₂MoO₄(SeO₃): space group P2_1, 22 atoms in the primitive cell, 13.95 Å³ per atom, 4.52 g/cm³", "Neighbours: Zn1 has 6 O at 1.98 to 2.22 Å [ZnO₆ octahedron, uneven bonds, angles 69 to 107°]. Zn2 has 5 O (3 at 1.96, 1 at 2.00 and 1 at 2.77 Å) [1 more O at 2.95 Å]. Mo has 4 O at 1.76 to 1.80 Å [MoO₄ tetrahedron]. Se has 3 O at 1.75 Å [SeO₃ trigonal pyramid]. O1 and O5 have 1 Se at 1.75 Å and 2 Zn at 1.96 to 2.19 Å. O2 has 1 Se at 1.75 Å and 2 Zn at 1.96 and 2.22 Å. O3, O4 and O7 have 1 Mo at 1.76 to 1.78 Å and 1 Zn at 1.96 to 2.04 Å (Mo–O–Zn 133 to 148°). O6 has 1 Mo at 1.80 Å and 2 Zn at 2.09 and 2.77 Å. The shortest Zn–Mo distance is 3.36 Å and Zn–Zn 3.51 Å.", "Formation energy: −1.582 eV per atom, from hcp Zn (space group P6_3/mmc), bcc Mo (space group Im-3m), trigonal Se (space group P3_121) and O₂ molecules.", "Magnetism: no moments survive from a start with parallel spins.", "Band gap (optB86b-vdW): 3.63 eV, direct, at Γ. The valence bands are as high at a point near k = (0.07, 0.06, 0.14), to within 0.01 eV. Here k is in the reciprocal axes of the conventional cell."]}, "run_times": {"this_calculation": ["The learned potential PET-MAD, first guess at the structure, which DFT may not use (22 atoms): 18 s on 4 vCPUs (AMD EPYC).", "VASP, optB86b-vdW single point, 2 runs (22 atoms): 92 s (20 k-points, spin-polarised, light settings) and 2.1 min (72 k-points) on 32 vCPUs (AMD EPYC).", "The learned potential PET-OMat, finite-difference Hessian to precondition DFT's relaxation (22 atoms): 12 s on 4 vCPUs (AMD EPYC).", "VASP, optB86b-vdW relaxation (22 atoms, 20 k-points, 4 steps): 4.3 min on 32 vCPUs (AMD EPYC).", "VASP, optB86b-vdW single point with band energies (22 atoms, 36 k-points, bands at 110 k-points): 3.9 min on 32 vCPUs (AMD EPYC).", "Together these used 6.3 vCPU-hours."]}}